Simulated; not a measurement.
{"formula": "Sr2CaGa2", "space_group": "R-3m", "property": "optical response and colour of a metal", "method": {"name": "r²SCAN", "program": "dft", "known_error": "In our tests on 21 metals, its reflectance near 633 nm missed the measured one by 4 percentage points in the median, but by 19 to 28 in copper, TiN and AuAl₂, and in an earlier test by 38 in VN."}, "notes": ["The spectrum is that of independent particles, without local fields or spin–orbit coupling. The free electrons' damping isn't calculated, but taken as 0.1 eV. The transitions between bands are smeared by 0.1 eV, and their lifetimes, which would smooth peaks and dips, are left out.", "A reflectance is a flat surface's at normal incidence, and the colour is that of its mirror reflection in daylight. They and ε are means over polarisations. The film is free-standing and has that mean ε, and the sunlight is AM1.5G. The sphere is far smaller than the wavelength, and a value for a range is a mean over photon energy. The dip is the lowest clear local minimum from 390 to 750 nm, and its place is only rough.", "The lowest plasmon is taken as the first energy at which ε₁ rises through zero with an ε₂ under 2, or under 5 if that zero is sharp. The strongest peak of energy loss can lie far higher."], "values": {"unscreened_plasma_energy_of_free_electrons_eV": 2.4, "least_unscreened_plasma_energy_over_polarisations_eV": 1.95, "polarisation_of_plasmon_and_onset": "along c", "lowest_plasmon_eV": 3.4, "interband_onset_eV": null, "width_of_clear_window_above_plasmon_eV": 0.0, "reflectance_percent": {"450 nm": 47, "550 nm": 50, "633 nm": 53, "650 nm": 54}, "permittivity_at_633_nm": {"ε1": -2.0, "ε2": 14}, "dip_in_reflectance": {"wavelength_nm": 480, "reflectance_percent": 46}, "interband_ε2": {"0.5 eV": 30, "0.75 eV": 21, "1 eV": 15, "1.25 eV": 24, "1.5 eV": 26, "2 eV": 14, "3 eV": 11, "5 eV": 4.3}, "plasmonic_quality_−ε1/ε2_at_633_nm": 0.14, "colour_CIELAB": {"L*": 76, "a*": 1, "b*": 3, "C*": 3}, "sunlight_absorbed_by_an_opaque_piece_percent": 48, "daylight_through_a_10_nm_film_percent": 33, "width_of_hyperbolic_range_eV": 0.0, "absorption_of_a_small_sphere_in_water_um2_per_um3": {"400 to 700 nm": 21, "700 to 1350 nm": 5.1}, "mean_interband_ε2_from_800_to_2500_nm": 22}, "structure": {"cell": {"a": 5.531, "c": 17.286}, "sites": [["Sr", "6c", 0, 0, 0.2325], ["Ca", "3a", 0, 0, 0], ["Ga", "6c", 0, 0, 0.4273]], "relaxed_in": "r²SCAN", "starting_structure": "a calculated one from the Alexandria database"}, "ground_state": {"method": "r²SCAN", "program": "dft", "energy_above_hull_meV_per_atom": 55, "magnetic_order": "none"}, "notes_on_the_results": {"notes": ["The free electrons' plasma energy is 2.40 eV (1.9 across c and 3.1 along c). The plasmon is given for light polarised along c, where the crystal conducts best. That polarisation's ε₁ first rises through zero at 1.04 eV, but with an ε₂ of 20 that is too damped to count as a plasmon. The lowest zero that is sharp, or has little loss, is the plasmon at 3.40 eV. By axis, the lowest plasmons are: none under 8 eV (a zero at 0.49 eV is too damped) across c and 3.40 eV (a zero at 1.04 eV is too damped) along c.", "Up to 8 eV, the mean ε₂ of the transitions between bands has a local peak of 29 at 1.4 eV. For light polarised along c, the ε₂ of the transitions between bands is already over 1 at 0.3 eV, the lowest energy that is looked at, so no onset is given. It is over 1 at the plasmon, so no clear window, in which it would stay under 1, opens there.", "At 633 nm, by axis, ε is 0.69 + 16i across c and −7.4 + 11i along c. Depending on the polarisation, it reflects 49% across c and 61% along c, a contrast of 12 points.", "The absorption of a small sphere of it in water has no strong, clear peak between 0.5 and 5 eV, but rises to 125 μm² per μm³ by 5 eV. The sphere's plasmon needs ε₁ near −3.5 and a small ε₂.", "From 1.37 eV to 2.29 eV, ε₁ is negative for one polarisation and positive for another, and that is the widest of several such stretches. But to count as hyperbolic it has to be larger in size than ε₂ in both, and no such range is 0.05 eV wide. Within that stretch it comes nearest at 1.45 eV, where ε is 7.9 + 26i across c and −9.2 + 32i along c."]}, "run_times": {"this_property": ["r²SCAN single point with independent-particle optics (5 atoms, 432 k-points, 86 bands, k·p interpolation between the k-points): 49 s on 4 vCPUs (AMD EPYC)."]}}